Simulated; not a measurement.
{"formula": "CsNaHg2F8", "space_group": "P-1", "property": "refractive index and optical absorption", "method": {"name": "r²SCAN by independent particles, moved to HSE06's gap, without excitons, local fields, phonons or spin–orbit coupling", "program": "dft", "known_error": "We have no test on magnets, and in our tests on 54 other crystals with direct gaps over 1.2 eV, it missed the refractive index measured below the gap by 3% on average."}, "notes": ["The onsets share the error of HSE06's gap. We have no test on such magnets, and in our tests on 44 magnetic insulators of 3d metals HSE06 missed the measured gap by 0.7 eV on average.", "Coordinates of k are in the reciprocal axes of the conventional cell.", "The remaining notes are on the crystal's structure and ground state.", "r²SCAN can choose the wrong magnetic order, or give one to a crystal that really has none."], "caution": "Some of these results are doubtful; see the notes after them.", "values": {"refractive_index_at_long_wavelengths": 1.71, "electronic_permittivity": 2.91, "refractive_index_at_589_nm": 1.87, "refractive_index_at_589_nm_by_polarisation": {"at 46° from b": 1.49, "at 45° from b": 1.95, "at 44° from c": 2.1}, "birefringence_at_long_wavelengths": 0.351, "birefringence_at_589_nm": 0.609, "abbe_number": null, "onset_of_direct_absorption_at_1_per_μm_eV": 2.37, "onset_above_band_gap_eV": 0.11, "onset_of_direct_absorption_at_10_per_μm_eV": 2.37, "direct_absorption_at_589_nm_per_μm": 0, "efficiency_of_an_ideal_solar_cell_0.5_μm_thick_by_direct_absorption_percent": 3.4}, "structure": {"cell": {"a": 3.959, "b": 5.479, "c": 9.863, "alpha": 93.96, "beta": 88.46, "gamma": 96.65}, "sites": [["Cs", "1a", 0, 0, 0], ["Na", "1b", 0, 0, 0.5], ["Hg", "2i", 0.5073, 0.5187, 0.3049], ["F", "2i", 0.0663, 0.284, 0.3248], ["F", "2i", 0.0628, 0.2371, 0.7263], ["F", "2i", 0.4484, 0.7414, 0.4797], ["F", "2i", 0.4391, 0.6487, 0.8843]], "relaxed_in": "r²SCAN", "starting_structure": "a calculated one from the Alexandria database"}, "ground_state": {"method": "r²SCAN", "program": "dft", "energy_above_hull_meV_per_atom": 36, "magnetic_order": "antiferromagnetic"}, "notes_on_the_results": {"notes": ["Every transition is moved up by 1.30 eV, which makes the least direct gap 2.37 eV, as in HSE06. The band gap in HSE06 is 2.26 eV, and without phonons nothing is absorbed between the two.", "The transition across r²SCAN's least direct gap, at a point near k = (0.36, −0.39, 0.24), is weak: its Kane energy 2|p|²/m is 0.03 eV, as a mean over polarisations. The first transition at that point whose mean Kane energy is 1 eV or more lies 2.51 eV higher. But absorption is strong just above that gap, so the transition across the least direct gap doesn't describe the edge.", "Up to 9 eV, the mean ε₂, smoothed by 0.1 eV, has peaks of 2.1 at 4.1 eV and 6.2 at 5.1 eV.", "The mean index doesn't rise from 656 nm to 486, where it is 1.80 and 1.59, so it has no Abbe number.", "Sunlight (AM1.5G) offers 9.7 mA/cm² above the band gap of 2.26 eV, of which a film 500 nm thick on a mirror, with no reflection at its front, absorbs 1.9 by direct transitions. With only the radiative loss of a perfect absorber with that gap, a film's efficiency would be 3.4%. That is as uncertain as the absorption near the edge.", "The shift exceeds the gap that it corrects, so the strength of the absorption near the edge is uncertain. Where that absorption is strong, the index is uncertain too, even at long wavelengths. In a magnet one shift for all transitions is crude, and those within an ion's own shell, which colour many such crystals, are missing. If p, d or f levels of Hg form a band edge, spin–orbit coupling mixes them, which can brighten a weak or forbidden transition, though not one that parity forbids.", "The remaining notes are on the crystal's structure and ground state.", "At its size, the gap in r²SCAN is typically 20 to 40% too narrow, by our tests, and can be under half the real one."]}, "run_times": {"this_property": ["HSE06 single point with band energies (12 atoms, 36 k-points, bands at 8 k-points, spin-polarised): 49 s on 16 vCPUs (Intel Xeon).", "r²SCAN single point with independent-particle optics (12 atoms, 192 k-points, 96-point k-mesh for the optics, 100 bands, k·p interpolation between the k-points, spin-polarised): 34 s on 16 vCPUs (AMD EPYC).", "r²SCAN single point with independent-particle optics (12 atoms, 192 k-points, 1 k-point for the optics, 17 empty bands, spin-polarised): 45 s on 16 vCPUs (AMD EPYC).", "Together these used 34 vCPU-minutes."]}}